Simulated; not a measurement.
{"formula": "Ni3Se2", "space_group": "R32", "property": "phonon spectrum", "method": {"name": "harmonic phonons by finite displacements in r²SCAN", "program": "The DFT code for the forces and phonopy 4.13 for the interpolation, with our own scripts for the force constants and sums", "known_error": "In our tests on crystals that r²SCAN makes metals without moments, the entropy at 298 K was typically 2% from the measured one and at worst 13% too low (13 crystals), the highest optical frequency at Γ, without any longitudinal shift, typically 4% and at worst 14% (14), and the zone's boundary wasn't tested."}, "notes": ["The force constants are from frozen waves at 6 distinct wavevectors, on a superlattice that is at least 11 Å across.", "The electrons are smeared by 0.15 eV, which weakens any anomaly that comes from the Fermi surface.", "The sums over the modes are given whether or not the crystal survives to each temperature, and leave out anharmonicity, thermal expansion and the electrons' part.", "The k-points can move a metal's low modes far: in our tests a denser mesh raised one by half in one metal, and made a large imaginary one real in another.", "An instability that the Fermi surface causes between the calculated wavevectors could be missed, as could a weak one to a uniform strain.", "The Debye temperature is that of a Debye spectrum with the same mean frequency, and can lie far from the usual one, which rests on the sound waves.", "The dispersion's lines are in the reciprocal axes of the conventional cell, and run from Γ up to the wave that doubles the primitive cell. A point with * is interpolated, which is least sure for the lowest branches, and can make a real mode imaginary.", "Wavevectors q are in the reciprocal axes of the conventional cell."], "values": {"has_imaginary_modes": false, "highest_frequency_cm-1": 282, "optical_frequencies_at_gamma_cm-1": [155, 163, 163, 187, 193, 193, 230, 233, 233, 272, 272, 274], "frequencies_at_zone_boundary_cm-1": {"q = (1/2, 0, 1/2)": [85, 90, 120, 123, 150, 172, 175, 196, 204, 213, 227, 242, 243, 276, 277], "q = (0, 1/2, 1)": [92, 102, 121, 125, 151, 156, 179, 198, 211, 220, 230, 244, 249, 258, 282], "q = (0, 0, 3/2)": [120, 120, 134, 156, 156, 171, 171, 174, 179, 232, 232, 242, 242, 261, 264]}, "dispersion_cm-1": {"(ζ, 0, 0)": {"ζ = 0": [0, 0, 0, 155, 163, 163, 187, 193, 193, 230, 233, 233, 272, 272, 274], "ζ = 3/8*": [61, 65, 114, 140, 152, 170, 182, 190, 200, 221, 226, 239, 261, 266, 281], "ζ = 3/4*": [98, 113, 118, 129, 161, 166, 174, 187, 202, 217, 229, 245, 255, 261, 274], "ζ = 9/8*": [96, 110, 123, 138, 156, 166, 177, 189, 192, 223, 233, 247, 252, 261, 269], "ζ = 3/2": [92, 102, 121, 125, 151, 156, 179, 198, 211, 220, 230, 244, 249, 258, 282]}, "(ζ, ζ, 0)": {"ζ = 0": [0, 0, 0, 155, 163, 163, 187, 193, 193, 230, 233, 233, 272, 272, 274], "ζ = 1/6*": [47, 50, 92, 147, 155, 166, 185, 191, 198, 224, 228, 238, 265, 267, 280], "ζ = 1/4*": [67, 72, 127, 135, 150, 172, 175, 193, 203, 219, 224, 240, 260, 264, 282], "ζ = 1/3*": [83, 87, 124, 134, 153, 165, 182, 199, 200, 217, 221, 241, 258, 261, 282], "ζ = 1/2": [92, 102, 121, 125, 151, 156, 179, 198, 211, 220, 230, 244, 249, 258, 282]}, "(0, 0, ζ)": {"ζ = 0": [0, 0, 0, 155, 163, 163, 187, 193, 193, 230, 233, 233, 272, 272, 274], "ζ = 3/8*": [40, 45, 79, 151, 155, 167, 185, 186, 192, 226, 239, 241, 254, 267, 281], "ζ = 3/4": [79, 85, 118, 147, 153, 167, 178, 187, 189, 225, 239, 246, 248, 262, 275], "ζ = 9/8*": [101, 116, 130, 147, 155, 167, 177, 185, 186, 222, 235, 247, 256, 256, 264], "ζ = 3/2": [120, 120, 134, 156, 156, 171, 171, 174, 179, 232, 232, 242, 242, 261, 264]}}, "density_of_states": {"bin_width_cm-1": 20, "percent_of_modes": [0, 0, 1, 2, 6, 7, 8, 9, 11, 11, 7, 12, 11, 12, 2]}, "mean_frequency_cm-1": 187, "mean_frequency_by_element_cm-1": {"Ni": 190, "Se": 181}, "debye_temperature_of_the_mean_frequency_K": 358, "widest_gap_cm-1": 0, "zero_point_energy_meV_per_atom": 34.7, "vibrational_free_energy_meV_per_atom": {"50 K": 34, "100 K": 32, "200 K": 16, "298 K": -10, "600 K": -134, "1000 K": -356}, "vibrational_entropy_J_per_K_mol_atoms": {"50 K": 2.0, "100 K": 8.6, "200 K": 21.2, "298 K": 30.1, "600 K": 46.9, "1000 K": 59.5}, "isochoric_heat_capacity_J_per_K_mol_atoms": {"50 K": 5.1, "100 K": 14.2, "200 K": 21.3, "298 K": 23.2, "600 K": 24.5, "1000 K": 24.8}, "isochoric_specific_heat_at_298_K_J_per_g_K": 0.347, "mean_on_site_force_constant_N_per_m": {"Ni": 137, "Se": 170}, "rms_displacement_along_one_axis_at_298_K_Å": {"Ni": 0.078, "Se": 0.073}, "rms_displacement_along_one_axis_at_0_K_Å": {"Ni": 0.042, "Se": 0.037}, "rms_displacement_by_axis_at_298_K_Å": {"Ni": {"c": 0.077, "perpendicular to c": 0.079}, "Se": {"c": 0.073, "perpendicular to c": 0.073}}}, "structure": {"cell": {"a": 5.978, "c": 7.202}, "sites": [["Ni", "9d", 0.2473, 0, 0], ["Se", "6c", 0, 0, 0.2575]], "relaxed_in": "r²SCAN", "starting_structure": "a measured one from the Crystallography Open Database"}, "ground_state": {"method": "r²SCAN", "program": "dft", "energy_above_hull_meV_per_atom": 0, "magnetic_order": "none"}, "notes_on_the_results": {"notes": ["The zone's boundary is listed only where a wave doubles the cell. The softest mode there has 56% of its kinetic energy on Ni and 44% on Se, and moves the atoms mostly perpendicular to c. Ni moves furthest.", "The spectrum has no gap wider than 6 cm⁻¹."]}, "run_times": {"this_property": ["r²SCAN single point (5 atoms, 1,568 k-points): 26 s on 4 vCPUs (AMD EPYC).", "r²SCAN single point, 36 runs: from 17 s (5 atoms, 1,568 k-points) to 94 s (20 atoms, 392 k-points) on 16 vCPUs, summing to 30 min.", "phonopy, phonon spectrum and thermal properties from given force constants (5 atoms): 1 s on 4 vCPUs (AMD EPYC).", "phonopy, phonon density of states from given force constants (5 atoms): 1 s on 4 vCPUs (AMD EPYC).", "phonopy, phonon dispersion from given force constants (5 atoms): 2 s on 4 vCPUs (AMD EPYC).", "Together these used 8.1 vCPU-hours."]}}